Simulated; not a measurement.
{"formula": "Tl3SbSe3", "space_group": "P2_13", "property": "band gap under pressure", "method": {"name": "r²SCAN+rVV10, from cells of slightly less and more volume with the shape and atoms relaxed, at 0 K", "program": "dft", "known_error": "In our tests of r²SCAN on nine mostly stiff crystals without moments, the gap's dE/d ln V was on average 1.0 eV from the measured one and its dE/dP 7 meV per GPa, though a soft crystal's error per GPa can be many times that."}, "notes": ["The slopes leave out spin–orbit coupling, which can change them.", "The remaining notes are on the crystal's structure and ground state.", "The gap in r²SCAN+rVV10 is typically 20 to 30% too narrow, by our tests.", "With spin–orbit coupling a gap in r²SCAN+rVV10 is usually too narrow, so it needn't be nearer the real one than the gap without."], "caution": "The crystal's structure or ground state is in some doubt; see the notes after the results.", "structure": {"cell": {"a": 9.45}, "sites": [["Tl", "4a", 0.0505, 0.0505, 0.0505], ["Tl", "4a", 0.5905, 0.5905, 0.5905], ["Tl", "4a", 0.8052, 0.8052, 0.8052], ["Sb", "4a", 0.3021, 0.3021, 0.3021], ["Se", "12b", 0.0529, 0.2368, 0.3962]], "relaxed_in": "r²SCAN+rVV10", "starting_structure": "a calculated one from the Materials Project"}, "values": {"gap_slope_with_pressure_meV_per_GPa": -64.0, "gap_slope_with_log_volume_eV": 1.57, "least_direct_gap_slope_with_log_volume_eV": 1.52, "hydrostatic_bulk_modulus_GPa": 24.5}, "ground_state": {"method": "r²SCAN+rVV10", "program": "dft", "energy_above_hull_meV_per_atom": 0, "band_gap_eV": 1.24, "band_gap_with_spin_orbit_eV": 1.12, "magnetic_order": "none"}, "notes_on_the_results": {"notes": ["With 2% less and more volume (steps of 0.02 in ln V), and the shape and atoms relaxed, the pressure changes by +0.52 and −0.46 GPa, which is a bulk modulus of 24.5 GPa.", "The r²SCAN+rVV10 gap changes by −30 meV when squeezed and by +32 meV when stretched, so dE/d ln V is 1.57 eV and dE/dP is −64.0 meV per GPa.", "The least direct gap changes by −30 meV when squeezed and by +31 meV when stretched, so its dE/d ln V is 1.52 eV and its dE/dP is −62.0 meV per GPa.", "The remaining notes are on the crystal's structure and ground state.", "Learned potentials relaxed some other structures of this formula and put them higher, and DFT didn't calculate them, so one may still be lower.", "The ground state's band edges weren't searched for again with spin–orbit coupling, so its gap with that may be too wide."]}, "run_times": {"this_property": ["r²SCAN+rVV10 relaxation in a fixed cell, 3 runs (28 atoms, 54 k-points): from 20 s (1 step) to 50 s (5 steps) on 16 vCPUs (AMD EPYC), summing to 1.9 min.", "r²SCAN+rVV10 single point with band energies, 3 runs (28 atoms, 3×3×3 k-mesh, bands at 28 k-points): 37 to 44 s each on 16 vCPUs (AMD EPYC), summing to 2.1 min.", "Together these used 64 vCPU-minutes."]}}